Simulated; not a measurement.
{"property": "how strain changes a point defect's energies", "host": "C11b MoSi2", "formula": "MoSi2", "defect": "Y on a site of Mo", "symbol": "Y_Mo", "method": "Plane-wave PAW DFT, in a supercell of 108 sites with 6×6×4 k-points, Methfessel–Paxton smearing of 0.2 eV and the defect's own symmetry, at 0 K and without vibrations, dispersion or spin–orbit coupling. It started on that site and was rattled and relaxed, and no other site was searched. PBEsol relaxed the atoms to 0.005 eV/Å without strain, and to 0.01 at each strain of the series. r²SCAN and RPBE each moved the atoms again, without strain. Each method has its own lattice and elastic constants, and its cutoff's middle is 390 eV in PBEsol, 450 eV in r²SCAN and 390 eV in RPBE. Each relaxed cell was searched for lower electronic states of that symmetry. A strained one starts from the unstrained structure and magnetic order, so another form may come lower under strain. Dipoles come from the stress less the perfect supercell's, averaged over the defect's own symmetry.", "known_error": "On about 4×4×4 k-points the main method (PBEsol, or RPBE in Fe, Co and Ni) missed 63 measured volumes of solutes and vacancies in elemental metals by just over 25% of their mean size on average, with every clear sign right, which narrowly fails a mark that was set beforehand. It was worst in iron and for both vacancies that were checked, whose contractions came out about twice the measured ones. No compound was checked. The series' departures from straight lines depend on the k-mesh, and are unsure.", "definitions": "Strain and stress are positive in tension. The conventional cell's a lies along x and its b in the plane of x and y, and tensors are listed as xx, yy, zz, yz, xz and xy. The elastic dipole is minus the formation energy's slope in the strain, with the atoms' chemical potentials fixed. The relaxation volume is that energy's slope in the pressure, where 1 Å³ is 6.24 meV/GPa. It's the crystal's change of volume at a fixed number of sites. An atom's listed neighbours are only its nearest, and may leave out bonds that are over about a tenth longer. Under biaxial strain the crystal is a film on the named plane with a free face, and under uniaxial stress a bar along the named direction with free sides, both by linear elasticity.", "notes": ["In this host the slopes under biaxial strain or uniaxial stress may depend on the k-mesh. In three of eight repeats on a finer k-mesh in non-cubic metals, a single defect's slope under biaxial strain or uniaxial stress moved by 12 to 17%, while its volume held."], "host_crystal": {"space_group": "I4/mmm", "a_b_c_Å": {"PBEsol": [3.19, 3.19, 7.82], "r²SCAN": [3.202, 3.202, 7.818], "RPBE": [3.231, 3.231, 7.904]}, "volume_per_atom_Å3": {"PBEsol": 13.27, "r²SCAN": 13.36, "RPBE": 13.75}, "bulk_modulus_GPa": {"PBEsol": 219, "r²SCAN": 218, "RPBE": 198}, "elastic_constants_in_PBEsol_GPa": {"C11": 416, "C12": 121, "C13": 95, "C33": 523, "C44": 206, "C66": 201}}, "structure_in_PBEsol": {"point_group_within_0.04_Å": "4/mmm", "in_words": "One Y has 10 Si at 2.69 to 2.70 Å, and lies on a site of Mo, which in the perfect crystal has 10 neighbours at a mean 2.60 Å.", "nearest_atoms_Å": ["Y 0.00 0.00 0.00", "Si 0.00 0.00 2.69", "Si 0.00 0.00 -2.69", "Si 1.66 -1.66 -1.33", "Si 1.66 -1.66 1.33", "Si -1.66 1.66 -1.33", "Si -1.66 1.66 1.33", "Si -1.66 -1.66 -1.33", "Si -1.66 -1.66 1.33", "Si 1.66 1.66 -1.33", "Si 1.66 1.66 1.33"]}, "Bader_charges_and_volumes_in_PBEsol": "Y +1.10 e and 12.6 Å³; the perfect host's Mo +0.04 e and 14.7 Å³; the perfect host's Si -0.02 e and 12.6 Å³", "elastic_dipole_eV": {"PBEsol": [15.7, 15.7, 24.6, 0.0, 0.0, 0.0], "r²SCAN": [17.2, 17.2, 25.9, 0.0, 0.0, 0.0], "RPBE": [15.8, 15.8, 24.1, 0.0, 0.0, 0.0]}, "relaxation_volume_Å3": {"PBEsol": 13.4, "r²SCAN": 14.4, "RPBE": 14.7}, "slopes_of_the_formation_energy": {"meV_per_%_of_biaxial_strain": {"(0 0 1)": {"PBEsol": -223, "r²SCAN": -254, "RPBE": -232}}, "meV_per_%_of_strain_under_uniaxial_stress": {"[1 0 0]": {"PBEsol": -83, "r²SCAN": -97, "RPBE": -87}}}, "agreement_of_the_methods": "Each of the defect's volumes and slopes has 3 methods. Of the 3 that aren't close to zero, they agree on every sign, and their range is a median 12% of the largest size.", "series_in_PBEsol": {"hydrostatic_pressure": {"volume_change_%": [-1.5, 0.0, 1.5], "pressure_GPa": [3.39, 0.0, -3.16], "defect": {"change_in_formation_energy_meV": [275, 0, -273], "mean_distance_from_Y_to_its_10_nearest_Si_Å": [2.68, 2.696, 2.713]}}, "biaxial_strain_on_(0 0 1)": {"strain_%": [-2.0, -1.0, 0.0, 1.0, 2.0], "stress_GPa": [-10.84, -5.22, 0.0, 4.82, 9.27], "volume_change_per_unit_strain": 1.64, "defect": {"change_in_formation_energy_meV": [412, 214, 0, -234, -490], "mean_distance_from_Y_to_its_10_nearest_Si_Å": [2.662, 2.679, 2.696, 2.715, 2.734]}}, "uniaxial_stress_along_[1 0 0]": {"strain_%": [-1.0, 0.0, 1.0], "stress_GPa": [-3.78, 0.0, 3.65], "volume_change_per_unit_strain": 0.61, "defect": {"change_in_formation_energy_meV": [68, 0, -98], "mean_distance_from_Y_to_its_10_nearest_Si_Å": [2.689, 2.696, 2.703]}}}, "run_times": ["PBEsol relaxation, in the DFT code (108 atoms): 15 s on 32 vCPUs (AMD EPYC).", "PBEsol relaxation and search for lower states of the perfect supercell, in the DFT code (108 atoms): 67 s on 32 vCPUs (AMD EPYC).", "PBEsol relaxation and search for lower states, in the DFT code (108 atoms): 181 s on 32 vCPUs (Intel Xeon).", "PBEsol relaxations and searches for lower states under strain of the perfect supercell, in the DFT code, 3 runs (108 atoms): 133 to 243 s each on 32 vCPUs (AMD EPYC).", "PBEsol relaxations and searches for lower states under strain, in the DFT code, 3 runs (108 atoms): 275 to 1,617 s each on 32 vCPUs (AMD EPYC, Intel Xeon).", "r²SCAN relaxation and search for lower states of the perfect supercell, in the DFT code (108 atoms): 162 s on 32 vCPUs (AMD EPYC).", "r²SCAN relaxation and search for lower states, in the DFT code (108 atoms): 659 s on 32 vCPUs (Intel Xeon).", "RPBE relaxation and search for lower states of the perfect supercell, in the DFT code (108 atoms): 75 s on 32 vCPUs (AMD EPYC).", "RPBE relaxation and search for lower states, in the DFT code (108 atoms): 224 s on 32 vCPUs (Intel Xeon)."]}